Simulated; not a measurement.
{"formula": "Pb2VO2F5", "space_group": "P-1", "property": "lattice thermal conductivity", "of": {"temperature_K": 300}, "method": {"name": "the phonons' Boltzmann equation by relaxation times, with three-phonon and isotope scattering, and wave-like tunnelling between branches, on forces from r²SCAN", "program": "The DFT code and phono3py 4.13, with our own scripts for the force constants", "known_error": "In our tests near 300 K, some in PBEsol, crystals that were too anharmonic for this method or had imaginary modes came out at 0.3 to 4 times the measured value."}, "notes": ["An element's sites are numbered in the order in which the structure lists them.", "Wavevectors q are in the reciprocal axes of the conventional cell.", "The vibrations are calculated without spin–orbit coupling, which can shift them with such heavy atoms.", "The remaining notes are on the crystal's structure and ground state.", "In our tests on thirteen oxides of pentavalent V, the gap in r²SCAN was from 13% narrower than the measured one to 30% wider, and more often wider."], "caution": "Some of these results are doubtful; see the notes after them.", "values": {"conductivity_W_per_m_K": null}, "structure": {"cell": {"a": 5.738, "b": 7.319, "c": 8.232, "alpha": 100.53, "beta": 109.45, "gamma": 109.98}, "sites": [["Pb", "2i", 0.0133, 0.241, 0.3899], ["Pb", "2i", 0.2976, 0.7892, 0.2382], ["V", "2i", 0.3907, 0.3091, 0.0929], ["O", "2i", 0.0855, 0.2336, 0.0904], ["O", "2i", 0.4697, 0.8236, 0.8021], ["F", "2i", 0.1405, 0.5981, 0.4105], ["F", "2i", 0.2678, 0.015, 0.4959], ["F", "2i", 0.2715, 0.149, 0.851], ["F", "2i", 0.2863, 0.5225, 0.9563], ["F", "2i", 0.452, 0.4489, 0.703]], "relaxed_in": "r²SCAN", "starting_structure": "a measured one from the Crystallography Open Database"}, "ground_state": {"method": "r²SCAN", "program": "dft", "energy_above_hull_meV_per_atom": 0, "magnetic_order": "none"}, "notes_on_the_results": {"notes": ["The conductivity isn't settled, since the fitted force constants give imaginary phonons, among them one of 8i cm⁻¹ at q = (1/6, −1/12, 1/6) (in the Brillouin zone of P-1), with 65% of its kinetic energy on Pb (33% on Pb2 and 32% on Pb1) and 18% on F, which may be the fit's error or a real instability.", "With the imaginary modes simply left out, phono3py gives 1.0 W/(m K) at 300 K, as a mean over directions, with principal values from 0.84 to 1.1. That is by relaxation times and tunnelling, and without four-phonon scattering. It may be far off, and counts as no value. In our test in DFT, five real crystals with modes of up to 110i cm⁻¹ came out at 0.3 to 1.9 times their measured conductivities.", "A separate calculation of its harmonic spectrum, by frozen waves, found no imaginary mode at its own wavevectors."]}, "run_times": {"this_property": ["Drawing of randomly displaced supercells: 3 s on 4 vCPUs (Intel Xeon).", "r²SCAN single point, 136 runs: from 5 s (60 atoms, 6 k-points) to 67 s (100 atoms, 2×2×2 k-mesh) on 16 vCPUs, summing to 40 min.", "r²SCAN single point, 10 runs (60 atoms): from 15 s (3 k-points) to 29 s (4 k-points) on 4 vCPUs (Intel Xeon), summing to 4.2 min.", "r²SCAN DFPT permittivity and Born charges with their ground state (20 atoms, 60 k-points, further k-points of its own for the field's response): 16 s on 16 vCPUs (AMD EPYC).", "phono3py, harmonic phonons, after a fit of force constants to given forces (20 atoms, 315 q-points): 11 min on 16 vCPUs (AMD EPYC).", "phono3py, phonon Boltzmann transport by relaxation times with three-phonon scattering, after a fit of force constants to given forces (20 atoms, 315 q-points): 13 min on 16 vCPUs (AMD EPYC).", "Together these used 18 vCPU-hours."]}}